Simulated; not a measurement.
{"formula": "NbI5", "space_group": "P-1", "property": "the gap and the moments in a hybrid functional", "method": {"name": "a hybrid functional, starting from the crystal as relaxed in r²SCAN+rVV10", "program": "dft", "settings": {"hybrid": "r2SCANh"}, "run_in": "r²SCANh", "as_run": ["The DFT code calculated the crystal as relaxed in r²SCAN+rVV10, with no atom moved, in r²SCANh, which has 10% exact exchange at every range, with the rest of exchange and correlation from r²SCAN."], "in_general": "Bands and any moments are made self-consistent in the hybrid from the ground state's magnetic order, with atoms held and without spin–orbit coupling. The less a crystal screens, the more exact exchange it needs. In our tests against 125 nonmagnetic solids' measured gaps, HSE06 was mostly nearer where PBE0 gave under 5 eV, which averaged 0.5 too wide. PBE0 was nearer above. Beyond 6.5 eV both fell short. The DFT code gives the levels and the moments, and our own scripts find the band edges among them.", "caveats": ["Spin–orbit coupling, which is left out, may narrow this gap. In our tests on 207 iodides, pooled over methods from PBE and r²SCAN to hybrids and G₀W₀, it took 0.2 eV off the gap in the median, and up to 0.5.", "Those differ slightly, which adds to the error of any difference between the runs, and can by itself fail a check."]}, "notes": ["The DFT code calculated the crystal as relaxed in r²SCAN+rVV10, with no atom moved, in r²SCANh, which has 10% exact exchange at every range, with the rest of exchange and correlation from r²SCAN."], "values": {"band_gap_by_r²SCANh_in_eV": 1.35}, "structure": {"cell": {"a": 7.031, "b": 7.623, "c": 10.353, "alpha": 108.98, "beta": 90.95, "gamma": 116.28}, "sites": [["Nb", "2i", 0.1069, 0.2231, 0.2236], ["I", "2i", 0.0759, 0.8129, 0.558], ["I", "2i", 0.1272, 0.6113, 0.85], ["I", "2i", 0.2479, 0.1897, 0.9542], ["I", "2i", 0.3167, 0.0052, 0.2507], ["I", "2i", 0.4606, 0.592, 0.3369]], "relaxed_in": "r²SCAN+rVV10", "starting_structure": "a measured one from the Crystallography Open Database"}, "notes_on_the_results": {"notes": ["Band gap (r²SCANh): 1.35 eV, indirect, from Γ to a point near k = (0.33, 0.14, −0.34). The least direct gap is 1.46 eV, at Γ. Spin–orbit coupling, which is left out, may narrow this gap. In our tests on 207 iodides, pooled over methods from PBE and r²SCAN to hybrids and G₀W₀, it took 0.2 eV off the gap in the median, and up to 0.5. r²SCAN+rVV10's own gap is 0.87 eV, and its least direct gap is 0.98 eV. Here k is in the reciprocal axes of the conventional cell."]}, "run_times": {"this_calculation": ["r²SCANh single point (12 atoms, 40 k-points): 35 s on 32 vCPUs (Intel Xeon).", "r²SCANh single point with band energies (12 atoms, 40 k-points, bands at 8 k-points): 72 s on 32 vCPUs (Intel Xeon).", "r²SCANh single point (12 atoms, 40 k-points): 3.0 min on 32 vCPUs (Intel Xeon).", "Together these used 2.6 vCPU-hours."]}}